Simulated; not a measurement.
{"formula": "KLiPuCl5", "space_group": "C2/c", "property": "refractive index and optical absorption", "method": {"name": "r²SCAN+rVV10 by independent particles, moved to HSE06's gap, without excitons, local fields, phonons or spin–orbit coupling", "program": "dft", "known_error": "We have no test on magnets, and in our tests on 54 other crystals with direct gaps over 1.2 eV, it missed the refractive index measured below the gap by 3% on average."}, "notes": ["Spin–orbit coupling, which is left out, splits a partly filled f shell, and may change the gap and this spectrum markedly.", "The onsets share the error of HSE06's gap. We have no test on such magnets, and in our tests on four magnetic dioxides of actinides HSE06 missed the measured gap by 0.3 eV on average.", "Coordinates of k are in the reciprocal axes of the conventional cell.", "The remaining notes are on the crystal's structure and ground state.", "A partly filled 5f shell has several states in r²SCAN, and a calculation can end in one that is up to 0.1 eV per atom above the lowest, with another gap and another ranking of the magnetic orders.", "r²SCAN puts the filled 5f levels of plutonium too high and the empty ones too low, so the real gap may be much wider than r²SCAN's, as it was by 1.5 to 2 eV in our tests of three dioxides.", "With spin–orbit coupling a gap in r²SCAN+rVV10 is usually too narrow, so it needn't be nearer the real one than the gap without.", "r²SCAN+rVV10 can choose the wrong magnetic order, or give one to a crystal that really has none."], "caution": "Some of these results are doubtful; see the notes after them.", "structure": {"cell": {"a": 8.572, "b": 11.935, "c": 9.749, "beta": 111.4}, "sites": [["K", "4e", 0, 0.3624, 0.25], ["Li", "4e", 0, 0.6876, 0.25], ["Pu", "4a", 0, 0, 0], ["Cl", "4e", 0, 0.1034, 0.25], ["Cl", "8f", 0.1262, 0.199, 0.6244], ["Cl", "8f", 0.1807, 0.4302, 0.9416]], "relaxed_in": "r²SCAN+rVV10", "starting_structure": "a calculated one from the Alexandria database"}, "values": {"refractive_index_at_long_wavelengths": 1.62, "electronic_permittivity": 2.63, "refractive_index_at_589_nm": 1.64, "birefringence_at_long_wavelengths": 0.012, "birefringence_at_589_nm": 0.009, "abbe_number": 45, "onset_of_direct_absorption_at_1_per_μm_eV": 3.84, "onset_above_band_gap_eV": 0.32, "onset_of_direct_absorption_at_10_per_μm_eV": 6.22, "direct_absorption_at_589_nm_per_μm": 0, "efficiency_of_an_ideal_solar_cell_0.5_μm_thick_by_direct_absorption_percent": 0.5}, "ground_state": {"method": "r²SCAN+rVV10", "program": "dft", "energy_above_hull_meV_per_atom": 69, "magnetic_order": "ferromagnetic", "kind_of_order_is_decided_in_this_method": false}, "notes_on_the_results": {"notes": ["Every transition is moved up by 2.47 eV, which makes the least direct gap 3.54 eV, as in HSE06. The band gap in HSE06 is 3.52 eV, and without phonons nothing is absorbed between the two.", "The transition across r²SCAN+rVV10's least direct gap, at the zone-boundary point k = (0, 1, 0), is forbidden or nearly so: its Kane energy 2|p|²/m is under 0.01 eV. No transition at that point up to 3.0 eV higher has a mean Kane energy of 1 eV.", "Some polarisation reaches 1 per μm at 3.55 eV, but from 4.49 to 5.67 eV none does, and only at 5.87 eV do they all. The first polarisation lies at 5° from c and the last at 42° from c, 47° apart. In between, the strongest absorption falls back to 0.00 per μm, at 4.80 eV.", "Up to 11 eV, the mean ε₂, smoothed by 0.1 eV, has 5 peaks, of which the lowest in energy and the most prominent are 0.18 at 3.9 eV, 1.3 at 6.5 eV, 0.73 at 8.0 eV and 2.9 at 10.0 eV.", "The shift exceeds the gap that it corrects, so the strength of the absorption near the edge is uncertain. Where that absorption is strong, the index is uncertain too, even at long wavelengths. In a magnet one shift for all transitions is crude, and those within an ion's own shell, which colour many such crystals, are missing. With Pu, spin–orbit coupling could lower the edge by anything from almost nothing to about 1.2 eV, and no value from this spectrum is corrected for that. If p, d or f levels of Pu form a band edge, spin–orbit coupling mixes them, which can brighten a weak or forbidden transition, though not one that parity forbids, and can shrink the spread between polarisations. r²SCAN+rVV10 misplaces the f levels of Pu, so the transitions from or to them are unreliable.", "A weaker band lies below the main absorption, and the onset at 1 per μm may be either's.", "The remaining notes are on the crystal's structure and ground state.", "The ground state's moments on plutonium are the spins alone, without the orbital moments that spin–orbit coupling brings. The real moments on plutonium, and their order, may be quite different, or they may vanish.", "The magnetic order is undecided, since the lowest states are too close to rank with confidence."]}, "run_times": {"this_property": ["HSE06 single point with band energies, 2 runs (16 atoms, 18 k-points, bands at 4 k-points, spin-polarised): 6.4 to 11 min each on 16 vCPUs (Intel Xeon).", "PBEsol+U single point, 2 runs (16 atoms, 9 k-points, spin-polarised): 20 to 48 s each on 4 vCPUs (Intel Xeon).", "PBEsol+U search for the lowest filling of the orbitals (16 atoms, 9 k-points, spin-polarised, light settings): 76 s on 4 vCPUs (Intel Xeon).", "r²SCAN+rVV10 single point with independent-particle optics, 2 runs (16 atoms, 96 k-points, spin-polarised): 2.1 min (1 k-point for the optics, 50 empty bands) and 12 min (106 empty bands, k·p interpolation between the k-points) on 16 vCPUs (Intel Xeon).", "Together these used 8.5 vCPU-hours."]}}